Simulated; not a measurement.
{"formula": "VRuRh6", "space_group": "P4/mmm", "property": "relaxed structure and formation energy", "method": {"name": "r²SCAN", "program": "dft", "known_error": "On magnetic metals in our tests, it missed measured formation enthalpies by 0.08 eV per atom and volumes by 2% on average. Its competing phases and elements may have used any of our builds. Put on one zero, their energies agreed within 0.13 meV per atom in nine of ten, but about one magnetic run in fifty ended in another state."}, "notes": ["A learned potential took the relaxation's first steps, and DFT finished it. No distortion of lower symmetry was looked for, except any that an order of spins or orbitals brings, so the crystal may be unstable against one.", "The hull is built from a list of measured and predicted phases of these elements, in the same method. Most of those were relaxed by a learned potential and then loosely by DFT, which in a few left the potential's cell as it was.", "In our tests the cohesive energies of 22 transition metals missed by 0.4 eV per atom on average, and a compound carries its elements' errors in proportion.", "The states at the Fermi level are averaged over about 0.1 eV.", "A label such as Rh1 counts that element's sites, in the structure's order.", "The formation energy is relative to bcc V, hcp Ru and fcc Rh.", "Our list of phases has no other structure of this formula, so none was compared.", "The calculation leaves out spin–orbit coupling, which is strong on Ru, and can change or remove the moments, and with them the order and any gap.", "r²SCAN can give a metal moments that are too large, or that the real one lacks, and can choose the wrong order."], "structure": {"cell": {"a": 5.364, "c": 3.794}, "sites": [["V", "1a", 0, 0, 0], ["Ru", "1c", 0.5, 0.5, 0], ["Rh", "2f", 0, 0.5, 0], ["Rh", "4k", 0.2484, 0.2484, 0.5]], "relaxed_in": "r²SCAN", "before_relaxation": {"source": "a calculated one from the Alexandria database", "space_group": "P4/mmm", "cell": {"a": 5.404, "c": 3.831}, "sites": [["V", "1a", 0, 0, 0], ["Ru", "1c", 0.5, 0.5, 0], ["Rh", "2f", 0, 0.5, 0], ["Rh", "4k", 0.2483, 0.2483, 0.5]]}}, "values": {"formation_energy_eV_per_atom": -0.161, "energy_above_hull_meV_per_atom": 59, "cohesive_energy_eV_per_atom": 5.61, "band_gap_eV": 0.0, "states_at_fermi_level_per_eV_per_atom": 0.9, "unenhanced_sommerfeld_coefficient_mJ_per_K2_per_mol_of_atoms": 2.12, "density_g_per_cm3": 11.7, "volume_Å3_per_atom": 13.65, "magnetic_order": "ferromagnetic", "kind_of_order_is_decided_in_this_method": true, "net_moment_μB_per_formula_unit": 2.24, "dimensions_of_bonding": 3, "is_polar": false, "nearest_neighbours_Å": {"Rh–Rh": 2.66, "V–Rh": 2.67, "Ru–Rh": 2.68}, "neighbours": {"V": "12 Rh (8 at 2.67 and 4 at 2.68 Å) [cuboctahedron]", "Ru": "12 Rh (4 at 2.68 and 8 at 2.69 Å) [cuboctahedron]", "Rh1": "2 V at 2.68 Å, 2 Ru at 2.68 Å and 8 Rh at 2.68 Å [cuboctahedron]", "Rh2": "8 Rh (2 at 2.66, 4 at 2.68 and 2 at 2.70 Å), 2 V at 2.67 Å and 2 Ru at 2.69 Å [cuboctahedron]"}, "shortest_distances_of_other_pairs_Å": {"V–Ru": 3.79, "V–V": 3.79, "Ru–Ru": 3.79}, "lowest_mixture_of_other_formulas": [{"formula": "VRh5", "space_group": "Cmmm", "share_of_atoms": 0.75, "formation_energy_eV_per_atom": -0.291, "structure_is_from": "OQMD"}, {"formula": "RuRh", "space_group": "P-3m1", "share_of_atoms": 0.25, "formation_energy_eV_per_atom": -0.008, "structure_is_from": "Alexandria"}], "energy_above_that_mixture_meV_per_atom": 59}, "run_times": {"relaxation_and_ground_state": ["The learned potential PET-OMat, first guess at the structure, which DFT may not use (8 atoms): 8 s on 4 vCPUs (AMD EPYC).", "r²SCAN single point, 10 runs: from 7 s (8 atoms, 300 k-points, light settings) to 31 s (8 atoms, 784 k-points, spin-polarised) on 4 vCPUs (AMD EPYC), summing to 2.7 min.", "r²SCAN single point, 9 runs (spin-polarised): from 14 s (16 atoms, 160 k-points, light settings) to 6.8 min (32 atoms, 256 k-points) on 16 vCPUs, summing to 10 min.", "r²SCAN relaxation, 3 runs (spin-polarised): from 8 s (8 atoms, 350 k-points, 4 steps) to 76 s (32 atoms, 90 k-points, 5 steps) on 16 vCPUs (AMD EPYC), summing to 2.4 min.", "r²SCAN single point (16 atoms, 150 k-points, spin-polarised, light settings): 3.4 min on 4 vCPUs (AMD EPYC).", "r²SCAN single point with band energies (8 atoms, 1,024 k-points, bands at 184 k-points, spin-polarised): 16 s on 16 vCPUs (AMD EPYC).", "Together these used 3.9 vCPU-hours."]}}